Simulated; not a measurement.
{"series": "Crystals of Lu with 1 ligand bound by 2 N, 2 ligands bound by 5 C", "what_changes": "the ligands, or the crystal's form", "about": "These values are gathered from the members' own records, and the series may have further members that aren't given here. A pair of members is compared in the methods that have both. The methods disagree on it if two put it in opposite orders, each by more than any stated margin, and it's otherwise too close to tell if one is within that margin. Signs are counted likewise. A percentage is null where the mean size is within the margin. Agreement between methods doesn't show that they're right.", "quantities": [{"quantity": "the static energy of sublimation, in kJ/mol", "methods_and_checks": ["Plane-wave PAW DFT in VASP 6.6.1, at 520 eV, without spin–orbit coupling. rev-vdW-DF2 relaxed the crystal, with its cell and in its starting symmetry unless a mode at Γ proved clearly unstable, and the free molecule. r²SCAN-D4, r²SCAN+rVV10 and, in all but the dearest crystals, PBE0-D4 are single points on those structures. The compound is taken to stay this crystal and to evaporate whole: melting, other crystal forms, the loss of a ligand and decomposition weren't calculated, so a value doesn't show that it can be sublimed. In a check against measurements, rev-vdW-DF2 met our marks for enthalpies and temperatures, but missed our mark for changes between like compounds. They're mostly halides, carbonyls, cyclopentadienyls and β-diketonates, with no amide or alkoxide. Some vibrations, single points and gases' shapes were redone after its first scores. On 69 measured crystals the enthalpy's mean error was 13% in rev-vdW-DF2, 13% in r²SCAN-D4, 19% in r²SCAN+rVV10 and 11% in PBE0-D4, with biases of +8%, +3%, +17% and +3%. Part of that is the measurements', as two of one compound differ by 13% on average, in the 39 that have several. In rev-vdW-DF2 the change between 92 like pairs was off by 14 kJ/mol (81% of its mean size), with the right sign in 40 of the 53 changes of 10 kJ/mol or more. On 29, the kelvins at which a measured pressure is reached were off by 8%, 12%, 8% and 12%, in that order of methods, and the pressures by a mean 1.0, 1.6, 1.0 and 1.7 powers of ten. For the 16 metal-organics, hypothetical packings included, log10 of the calculated pressure over the measured one averaged +1.2, +1.9, +0.1 and +2.4, and 9 M(acac)3's entropies of sublimation were 12 to 20% too high, which r²SCAN+rVV10's high enthalpies offset. Hypothetical packings were off by 24% in 25 enthalpies and 15% in 6 temperatures, in rev-vdW-DF2. The worst temperature, ZrBr4's, was off by -44%."], "members": [{"member": "Lu(C11H24N3)(C5H5)2 (C11H24N3 is CC(C)[N-]C(=NC(C)(C)C)NC(C)C; C5H5 is c1cc[cH-]c1) in Pbca, hypothetical, packed as its analogue in COD 4063068", "rev-vdW-DF2": 139.3, "r²SCAN-D4": 120.1, "r²SCAN+rVV10": 143.5, "PBE0-D4": 114.6}, {"member": "Lu(C13H28N3)(C5H5)2 (C13H28N3 is CC(C)N=C([N-]C(C)C)N(C(C)C)C(C)C; C5H5 is c1cc[cH-]c1) in P2_1/c, hypothetical, packed as its analogue in COD 4063067", "rev-vdW-DF2": 144.1, "r²SCAN-D4": 123.1, "r²SCAN+rVV10": 148.2, "PBE0-D4": 116.9}, {"member": "Lu(C12H26N5)(C5H5)2 (C12H26N5 is CC(C)N=C(N=C(N(C)C)N(C)C)[N-]C(C)C; C5H5 is c1cc[cH-]c1) in P-1, hypothetical, packed as its analogue in COD 4308454", "rev-vdW-DF2": 148.9, "r²SCAN-D4": 128.6, "r²SCAN+rVV10": 154.4, "PBE0-D4": 120.3}, {"member": "Lu(C9H19N2)(C5Me5)2 (C9H19N2 is CCC(=NC(C)C)[N-]C(C)C; C5Me5 is Cc1c(C)c(C)[c-](C)c1C) in P2_1/c, hypothetical, packed as its analogue in COD 4129587", "rev-vdW-DF2": 153.5, "r²SCAN-D4": 130.3, "r²SCAN+rVV10": 157.3, "PBE0-D4": 121.0}], "agreement": {"margin": 2.0, "all methods": {"on_each_member's_sign": {"agree": 4, "disagree": 0}, "on_each_pair's_order": {"agree": 5, "disagree": 0, "too_close_to_tell": 1}}, "r²SCAN-D4 against rev-vdW-DF2": {"on_each_member's_sign": {"agree": 4, "disagree": 0}, "on_each_pair's_order": {"agree": 5, "disagree": 0, "too_close_to_tell": 1}, "mean_difference": -20.9, "mean_absolute_difference_as_percent_of_the_mean_size": 14.3, "mean_absolute_difference_in_changes_between_members_as_percent_of_their_mean_size": 26.8}, "r²SCAN+rVV10 against rev-vdW-DF2": {"on_each_member's_sign": {"agree": 4, "disagree": 0}, "on_each_pair's_order": {"agree": 6, "disagree": 0}, "mean_difference": 4.4, "mean_absolute_difference_as_percent_of_the_mean_size": 3.0, "mean_absolute_difference_in_changes_between_members_as_percent_of_their_mean_size": 11.0}, "PBE0-D4 against rev-vdW-DF2": {"on_each_member's_sign": {"agree": 4, "disagree": 0}, "on_each_pair's_order": {"agree": 5, "disagree": 0, "too_close_to_tell": 1}, "mean_difference": -28.3, "mean_absolute_difference_as_percent_of_the_mean_size": 19.3, "mean_absolute_difference_in_changes_between_members_as_percent_of_their_mean_size": 52.3}}}]}